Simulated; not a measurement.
{"formula": "Ta2Mo4Ga3C3", "space_group": "C2/c", "property": "electric field gradients and quadrupole couplings", "method": {"name": "r²SCAN", "program": "dft", "known_error": "In our tests on 74 crystals, 83 quadrupole couplings of various elements lay typically 10% from the measured ones, and within 25% four times in five, though small ones can be far off."}, "notes": ["The gradients are for atoms at rest. Vzz is the tensor's principal value of largest size. A coupling is the size of eQVzz/h, for the isotope's tabulated quadrupole moment Q (Stone, IAEA, INDC(NDS)-0833, 2021). A site's number counts its element's sites in the structure's order.", "Spin–orbit coupling is left out, which can move the gradients at and beside Ta. In our tests it moved some heavy elements' by next to nothing, and Bi's in Bi₂Se₃ by over half."], "caution": "Some of these results are doubtful; see the notes after them.", "values": {"sites": {"Ta": {"Vzz_1e21_V_per_m2": 5.75, "asymmetry": 0.19, "isotope": "181Ta", "quadrupole_coupling_size_MHz": 441, "highest_NQR_line_MHz": 94.1}, "Mo1": {"Vzz_1e21_V_per_m2": -0.76, "asymmetry": 0.8, "isotope": "95Mo", "quadrupole_coupling_size_MHz": 0.402, "highest_NQR_line_MHz": 0.11}, "Mo2": {"Vzz_1e21_V_per_m2": -0.71, "asymmetry": 0.66, "isotope": "95Mo", "quadrupole_coupling_size_MHz": 0.38, "highest_NQR_line_MHz": 0.106}, "Ga1": {"Vzz_1e21_V_per_m2": -12.4, "asymmetry": 0.12, "Vzz_axis": "at 38° to its shortest bond (to Mo)", "isotope": "69Ga", "quadrupole_coupling_size_MHz": 51.2, "highest_NQR_line_MHz": 25.6}, "Ga2": {"Vzz_1e21_V_per_m2": -12.4, "asymmetry": 0.12, "Vzz_axis": "at 38° to its shortest bond (to Mo)", "isotope": "69Ga", "quadrupole_coupling_size_MHz": 51.2, "highest_NQR_line_MHz": 25.6}, "C1": {"Vzz_1e21_V_per_m2": -0.34, "asymmetry": 0.97}, "C2": {"Vzz_1e21_V_per_m2": 0.32, "asymmetry": 0.7}}}, "structure": {"cell": {"a": 9.264, "b": 5.361, "c": 13.462, "beta": 103.17}, "sites": [["Ta", "8f", 0.0539, 0.0853, 0.9054], ["Mo", "8f", 0.1126, 0.4221, 0.0862], ["Mo", "8f", 0.2183, 0.4138, 0.4136], ["Ga", "4e", 0, 0.5563, 0.25], ["Ga", "8f", 0.1798, 0.0974, 0.2488], ["C", "4c", 0.25, 0.25, 0], ["C", "8f", 0.0806, 0.2426, 0.4998]], "relaxed_in": "r²SCAN", "starting_structure": "a calculated one from the Open Quantum Materials Database"}, "ground_state": {"method": "r²SCAN", "program": "dft", "energy_above_hull_meV_per_atom": 68, "magnetic_order": "none"}, "notes_on_the_results": {"notes": ["By Löwdin's projections, Ga1's p orbital along the axis of Vzz holds 0.97 electrons, and the two across it 0.66 each on average; Ga2's p orbital along the axis of Vzz holds 0.97 electrons, and the two across it 0.65 each on average. These counts move charge from anions to cations, so they compare only between sites with like neighbours, and to about 0.03 electron. In our tests such counts followed large changes of a gradient, but not always those of about 10%.", "At Ta, Mo1, Mo2, C1 and C2, a coarser mesh of k-points may change the gradient by up to a quarter, or by 0.04 × 10²¹ V/m² where it is small.", "Where the asymmetry is near 1, Vzz's sign and axis say little."]}, "run_times": {"this_property": ["r²SCAN single point with electric field gradients, 2 runs (24 atoms): 42 s (300 k-points) and 48 s (576 k-points) on 16 vCPUs (Intel Xeon).", "r²SCAN single point (24 atoms, 300 k-points): 41 s on 16 vCPUs (Intel Xeon).", "Together these used 35 vCPU-minutes."]}}